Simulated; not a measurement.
{"series": "On oxides, a metal atom takes 2 dmae", "what_changes": "the surface", "about": "These values are gathered from the members' own records, and the series may have further members that aren't given here. A pair of members is compared in the methods that have both. The methods disagree on it if two put it in opposite orders, each by more than any stated margin, and it's otherwise too close to tell if one is within that margin. Signs are counted likewise. A percentage is null where the mean size is within the margin. Agreement between methods doesn't show that they're right.", "quantities": [{"quantity": "the energy to take up the last ligand from its acid, in eV", "methods_and_checks": ["A model of a step in thermal atomic layer etching. Materials and reagents are varied systematically, so this pair needn't be a known or workable etch. Each value is the energy of its equation's right side less the left, so a large positive one is a very unfavourable step. What isn't in square brackets is a gas. Each gas is the one written molecule, though some would condense or form dimers, as those of Al and Ga do strongly. Plane-wave PAW DFT, with no zero-point terms. Learned potentials proposed the structures, r²SCAN+rVV10 converged them, and any other method is a single point on those. RPBE has no dispersion term, so can put a state that dispersion binds, as it does a large adsorbed molecule, far too high. This sort missed our check against whether acetylacetone etches oxide powders continuously, a little or not at all, which tests only an order. Over 9 cases, the energy of an atom's whole removal from one flat face in r²SCAN+rVV10 put 7 of 20 like pairs (35%) in the measured order, where the mark was 75% and chance gives 50%. So these energies alone don't tell which oxides an acid etches. No other acid was tested. Split afterwards, 4 of 6 pairs of one valence were right, but only 3 of the other 14. The likely reason is that these energies lack the entropy of the gas that is used up, and so favour a metal that takes more ligands. With two or more ligands on the atom, one search alone can miss a far lower form. "], "members": [{"member": "amorphous SiO₂ with 1.4 free OH per nm²", "note": "No reliable value was found."}, {"member": "bare MgO(100)", "note": "[Mg with 1 dmae, 1 H] + Hdmae → [Mg with 2 dmae, 2 H]. dmae is 2-dimethylaminoethoxide. By a learned potential, the surface with 2 dmae on its Mg atom and 2 H on its O atoms is metastable by about 0.4 eV. Its own record lists a doubt.", "r²SCAN+rVV10": -1.14, "HSE06-D3(BJ)": -1.25, "rev-vdW-DF2": -0.88, "RPBE": 0.4, "ωB97M-V": -1.18}, {"member": "bare anatase TiO₂(101)", "note": "[Ti with 1 dmae, 1 H] + Hdmae → [Ti with 2 dmae, 2 H]. With 1 dmae, 1 of the surface's own O has changed site. That state's energy includes this, on which the methods can differ much. With 2 dmae, 1 of the surface's own O has changed site. That state's energy includes this, on which the methods can differ much. dmae is 2-dimethylaminoethoxide. Its own record lists a doubt.", "r²SCAN+rVV10": -1.61, "HSE06-D3(BJ)": -1.6, "rev-vdW-DF2": -1.35, "RPBE": 0.15, "ωB97M-V": -1.63}, {"member": "bare bixbyite In₂O₃(111)", "note": "[In with 1 dmae, 1 H] + Hdmae → [In with 2 dmae, 2 H]. With 2 dmae, 1 of the surface's own O has changed site. That state's energy includes this, on which the methods can differ much. dmae is 2-dimethylaminoethoxide. By a learned potential, the surface with 2 dmae on its In atom and 2 H on its O atoms is metastable by about 1.2 eV. Its own record lists a doubt.", "r²SCAN+rVV10": -1.51, "HSE06-D3(BJ)": -1.39, "rev-vdW-DF2": -1.03, "RPBE": 0.57}, {"member": "bare bixbyite Y₂O₃(111)", "note": "[Y with 1 dmae, 1 H] + Hdmae → [Y with 2 dmae, 2 H]. With 1 dmae, 1 of the surface's own O has changed site. That state's energy includes this, on which the methods can differ much. With 2 dmae, 2 of the surface's own O have changed site. That state's energy includes this, on which the methods can differ much. dmae is 2-dimethylaminoethoxide. By a learned potential, the surface with 2 dmae on its Y atom and 2 H on its O atoms is metastable by about 1.0 eV.", "r²SCAN+rVV10": -2.14, "HSE06-D3(BJ)": -2.16, "rev-vdW-DF2": -1.89, "RPBE": -0.69, "ωB97M-V": -2.2}, {"member": "bare monoclinic HfO₂(-111)", "note": "[Hf with 1 dmae, 1 H] + Hdmae → [Hf with 2 dmae, 2 H]. With 1 dmae, 1 of the surface's own O has changed site. That state's energy includes this, on which the methods can differ much. With 2 dmae, 1 of the surface's own O has changed site. That state's energy includes this, on which the methods can differ much. dmae is 2-dimethylaminoethoxide. Its own record lists a doubt.", "r²SCAN+rVV10": -2.11, "HSE06-D3(BJ)": -2.12, "rev-vdW-DF2": -1.69, "ωB97M-V": -2.22}, {"member": "bare monoclinic ZrO₂(-111)", "note": "[Zr with 1 dmae, 1 H] + Hdmae → [Zr with 2 dmae, 2 H]. With 1 dmae, 1 of the surface's own O has changed site. That state's energy includes this, on which the methods can differ much. With 2 dmae, 1 of the surface's own O has changed site. That state's energy includes this, on which the methods can differ much. dmae is 2-dimethylaminoethoxide. Its own record lists a doubt.", "r²SCAN+rVV10": -1.96, "HSE06-D3(BJ)": -2.07, "rev-vdW-DF2": -1.62, "ωB97M-V": -2.13}, {"member": "bare rutile SnO₂(110)", "note": "No reliable value was found."}, {"member": "bare rutile TiO₂(110)", "note": "[Ti with 1 dmae, 1 H] + Hdmae → [Ti with 2 dmae, 2 H]. With 2 dmae, the Ti atom has moved 5.2 Å from its site, and is already partly removed. dmae is 2-dimethylaminoethoxide. By a learned potential, the surface with 2 dmae on its Ti atom and 2 H on its O atoms is metastable by about 1.6 eV. Its own record lists a doubt.", "r²SCAN+rVV10": -0.53, "HSE06-D3(BJ)": -0.47, "rev-vdW-DF2": -0.43, "RPBE": 0.79, "ωB97M-V": -0.59}, {"member": "bare wurtzite ZnO(10-10)", "note": "[Zn with 1 dmae, 1 H] + Hdmae → [Zn with 2 dmae, 2 H]. With 1 dmae, 1 of the surface's own O has changed site. That state's energy includes this, on which the methods can differ much. With 2 dmae, 1 of the surface's own O has changed site. That state's energy includes this, on which the methods can differ much. dmae is 2-dimethylaminoethoxide. Its own record lists a doubt.", "r²SCAN+rVV10": -2.34, "HSE06-D3(BJ)": -2.26, "rev-vdW-DF2": -2.01, "RPBE": -0.6, "ωB97M-V": -2.42}, {"member": "bare α-Al₂O₃(0001)", "note": "[Al with 1 dmae, 1 H] + Hdmae → [Al with 2 dmae, 2 H]. With 2 dmae, the Al atom has moved 3.0 Å from its site. dmae is 2-dimethylaminoethoxide. Its own record lists a doubt.", "r²SCAN+rVV10": -3.51, "HSE06-D3(BJ)": -3.41, "rev-vdW-DF2": -3.16, "RPBE": -1.53, "ωB97M-V": -3.55}, {"member": "bare β-Ga₂O₃(010)", "note": "[Ga with 1 dmae, 1 H] + Hdmae → [Ga with 2 dmae, 2 H]. With 1 dmae, 1 of the surface's own O has changed site. That state's energy includes this, on which the methods can differ much. With 2 dmae, 1 of the surface's own O has changed site. That state's energy includes this, on which the methods can differ much. dmae is 2-dimethylaminoethoxide. The whole face can rebuild to a lower form.", "r²SCAN+rVV10": -3.14, "HSE06-D3(BJ)": -2.96, "rev-vdW-DF2": -2.62, "RPBE": -0.92, "ωB97M-V": -3.15}]}, {"quantity": "the energy for the atom to leave with its ligands, in eV", "methods_and_checks": ["A model of a step in thermal atomic layer etching. Materials and reagents are varied systematically, so this pair needn't be a known or workable etch. Each value is the energy of its equation's right side less the left, so a large positive one is a very unfavourable step. What isn't in square brackets is a gas. Each gas is the one written molecule, though some would condense or form dimers, as those of Al and Ga do strongly. Plane-wave PAW DFT, with no zero-point terms. Learned potentials proposed the structures, r²SCAN+rVV10 converged them, and any other method is a single point on those. RPBE has no dispersion term, so can put a state that dispersion binds, as it does a large adsorbed molecule, far too high. This sort missed our check against whether acetylacetone etches oxide powders continuously, a little or not at all, which tests only an order. Over 9 cases, the energy of an atom's whole removal from one flat face in r²SCAN+rVV10 put 7 of 20 like pairs (35%) in the measured order, where the mark was 75% and chance gives 50%. So these energies alone don't tell which oxides an acid etches. No other acid was tested. Split afterwards, 4 of 6 pairs of one valence were right, but only 3 of the other 14. The likely reason is that these energies lack the entropy of the gas that is used up, and so favour a metal that takes more ligands. With two or more ligands on the atom, one search alone can miss a far lower form. "], "members": [{"member": "bare MgO(100)", "note": "[Mg with 2 dmae, 2 H] → [vacancy, 2 H] + Mg(dmae)₂. By a learned potential, the surface with 2 dmae on its Mg atom and 2 H on its O atoms is metastable by about 0.4 eV. Its own record lists a doubt.", "r²SCAN+rVV10": 3.57, "HSE06-D3(BJ)": 4.12, "rev-vdW-DF2": 3.02, "RPBE": 0.81, "ωB97M-V": 3.61}, {"member": "bare wurtzite ZnO(10-10)", "note": "[Zn with 2 dmae, 2 H] → [vacancy, 2 H] + Zn(dmae)₂. With 2 dmae, 1 of the surface's own O has changed site. That state's energy includes this, on which the methods can differ much. Its own record lists a doubt.", "r²SCAN+rVV10": 4.69, "HSE06-D3(BJ)": 4.65, "rev-vdW-DF2": 4.0, "RPBE": 1.49, "ωB97M-V": 4.83}], "agreement": {"margin": 0.03, "all methods but RPBE": {"on_each_member's_sign": {"agree": 2, "disagree": 0}, "on_each_pair's_order": {"agree": 1, "disagree": 0}}, "all methods": {"on_each_member's_sign": {"agree": 2, "disagree": 0}, "on_each_pair's_order": {"agree": 1, "disagree": 0}}, "HSE06-D3(BJ) against r²SCAN+rVV10": {"on_each_member's_sign": {"agree": 2, "disagree": 0}, "on_each_pair's_order": {"agree": 1, "disagree": 0}, "mean_difference": 0.255, "mean_absolute_difference_as_percent_of_the_mean_size": 7.1, "mean_absolute_difference_in_changes_between_members_as_percent_of_their_mean_size": 52.7}, "rev-vdW-DF2 against r²SCAN+rVV10": {"on_each_member's_sign": {"agree": 2, "disagree": 0}, "on_each_pair's_order": {"agree": 1, "disagree": 0}, "mean_difference": -0.62, "mean_absolute_difference_as_percent_of_the_mean_size": 15.0, "mean_absolute_difference_in_changes_between_members_as_percent_of_their_mean_size": 12.5}, "ωB97M-V against r²SCAN+rVV10": {"on_each_member's_sign": {"agree": 2, "disagree": 0}, "on_each_pair's_order": {"agree": 1, "disagree": 0}, "mean_difference": 0.09, "mean_absolute_difference_as_percent_of_the_mean_size": 2.2, "mean_absolute_difference_in_changes_between_members_as_percent_of_their_mean_size": 8.9}, "RPBE against r²SCAN+rVV10": {"on_each_member's_sign": {"agree": 2, "disagree": 0}, "on_each_pair's_order": {"agree": 1, "disagree": 0}, "mean_difference": -2.98, "mean_absolute_difference_as_percent_of_the_mean_size": 72.2, "mean_absolute_difference_in_changes_between_members_as_percent_of_their_mean_size": 39.3}}}, {"quantity": "the energy of the whole removal from this site, in eV", "methods_and_checks": ["A model of a step in thermal atomic layer etching. Materials and reagents are varied systematically, so this pair needn't be a known or workable etch. Each value is the energy of its equation's right side less the left, so a large positive one is a very unfavourable step. What isn't in square brackets is a gas. Each gas is the one written molecule, though some would condense or form dimers, as those of Al and Ga do strongly. Plane-wave PAW DFT, with no zero-point terms. Learned potentials proposed the structures, r²SCAN+rVV10 converged them, and any other method is a single point on those. RPBE has no dispersion term, so can put a state that dispersion binds, as it does a large adsorbed molecule, far too high. This sort missed our check against whether acetylacetone etches oxide powders continuously, a little or not at all, which tests only an order. Over 9 cases, the energy of an atom's whole removal from one flat face in r²SCAN+rVV10 put 7 of 20 like pairs (35%) in the measured order, where the mark was 75% and chance gives 50%. So these energies alone don't tell which oxides an acid etches. No other acid was tested. Split afterwards, 4 of 6 pairs of one valence were right, but only 3 of the other 14. The likely reason is that these energies lack the entropy of the gas that is used up, and so favour a metal that takes more ligands. With two or more ligands on the atom, one search alone can miss a far lower form. "], "members": [{"member": "bare MgO(100)", "note": "[surface] + 2 Hdmae → [vacancy, 2 H] + Mg(dmae)₂. Its own record lists a doubt.", "r²SCAN+rVV10": 1.31, "HSE06-D3(BJ)": 1.63, "rev-vdW-DF2": 1.29, "RPBE": 1.52, "ωB97M-V": 1.38}, {"member": "bare wurtzite ZnO(10-10)", "note": "[surface] + 2 Hdmae → [vacancy, 2 H] + Zn(dmae)₂. Its own record lists a doubt.", "r²SCAN+rVV10": -0.24, "HSE06-D3(BJ)": -0.05, "rev-vdW-DF2": -0.28, "RPBE": -0.06, "ωB97M-V": -0.23}], "agreement": {"margin": 0.03, "all methods but RPBE": {"on_each_member's_sign": {"agree": 2, "disagree": 0}, "on_each_pair's_order": {"agree": 1, "disagree": 0}}, "all methods": {"on_each_member's_sign": {"agree": 2, "disagree": 0}, "on_each_pair's_order": {"agree": 1, "disagree": 0}}, "HSE06-D3(BJ) against r²SCAN+rVV10": {"on_each_member's_sign": {"agree": 2, "disagree": 0}, "on_each_pair's_order": {"agree": 1, "disagree": 0}, "mean_difference": 0.255, "mean_absolute_difference_as_percent_of_the_mean_size": 32.9, "mean_absolute_difference_in_changes_between_members_as_percent_of_their_mean_size": 8.4}, "rev-vdW-DF2 against r²SCAN+rVV10": {"on_each_member's_sign": {"agree": 2, "disagree": 0}, "on_each_pair's_order": {"agree": 1, "disagree": 0}, "mean_difference": -0.03, "mean_absolute_difference_as_percent_of_the_mean_size": 3.9, "mean_absolute_difference_in_changes_between_members_as_percent_of_their_mean_size": 1.3}, "ωB97M-V against r²SCAN+rVV10": {"on_each_member's_sign": {"agree": 2, "disagree": 0}, "on_each_pair's_order": {"agree": 1, "disagree": 0}, "mean_difference": 0.04, "mean_absolute_difference_as_percent_of_the_mean_size": 5.2, "mean_absolute_difference_in_changes_between_members_as_percent_of_their_mean_size": 3.9}, "RPBE against r²SCAN+rVV10": {"on_each_member's_sign": {"agree": 2, "disagree": 0}, "on_each_pair's_order": {"agree": 1, "disagree": 0}, "mean_difference": 0.195, "mean_absolute_difference_as_percent_of_the_mean_size": 25.2, "mean_absolute_difference_in_changes_between_members_as_percent_of_their_mean_size": 1.9}}}, {"quantity": "the energy of the whole removal from the bulk crystal, in eV", "methods_and_checks": ["A model of a step in thermal atomic layer etching. Materials and reagents are varied systematically, so this pair needn't be a known or workable etch. Each value is the energy of its equation's right side less the left, so a large positive one is a very unfavourable step. What isn't in square brackets is a gas. Each gas is the one written molecule, though some would condense or form dimers, as those of Al and Ga do strongly. Plane-wave PAW DFT, with no zero-point terms. Learned potentials proposed the structures, r²SCAN+rVV10 converged them, and any other method is a single point on those. RPBE has no dispersion term, so can put a state that dispersion binds, as it does a large adsorbed molecule, far too high. This sort missed our check against whether acetylacetone etches oxide powders continuously, a little or not at all, which tests only an order. Over 9 cases, the energy of an atom's whole removal from one flat face in r²SCAN+rVV10 put 7 of 20 like pairs (35%) in the measured order, where the mark was 75% and chance gives 50%. So these energies alone don't tell which oxides an acid etches. No other acid was tested. Split afterwards, 4 of 6 pairs of one valence were right, but only 3 of the other 14. The likely reason is that these energies lack the entropy of the gas that is used up, and so favour a metal that takes more ligands. With two or more ligands on the atom, one search alone can miss a far lower form. "], "members": [{"member": "bare MgO(100)", "note": "[Mg's share of the crystal] + 2 Hdmae → Mg(dmae)₂ + H₂O. It doesn't depend on the face. Its own record lists a doubt.", "r²SCAN+rVV10": 1.76, "HSE06-D3(BJ)": 1.99, "rev-vdW-DF2": 1.55, "RPBE": 1.3, "ωB97M-V": 1.77}, {"member": "bare wurtzite ZnO(10-10)", "note": "[Zn's share of the crystal] + 2 Hdmae → Zn(dmae)₂ + H₂O. It doesn't depend on the face. Its own record lists a doubt.", "r²SCAN+rVV10": 1.01, "HSE06-D3(BJ)": 1.11, "rev-vdW-DF2": 0.82, "RPBE": 0.7, "ωB97M-V": 1.03}], "agreement": {"margin": 0.03, "all methods but RPBE": {"on_each_member's_sign": {"agree": 2, "disagree": 0}, "on_each_pair's_order": {"agree": 1, "disagree": 0}}, "all methods": {"on_each_member's_sign": {"agree": 2, "disagree": 0}, "on_each_pair's_order": {"agree": 1, "disagree": 0}}, "HSE06-D3(BJ) against r²SCAN+rVV10": {"on_each_member's_sign": {"agree": 2, "disagree": 0}, "on_each_pair's_order": {"agree": 1, "disagree": 0}, "mean_difference": 0.165, "mean_absolute_difference_as_percent_of_the_mean_size": 11.9, "mean_absolute_difference_in_changes_between_members_as_percent_of_their_mean_size": 17.3}, "rev-vdW-DF2 against r²SCAN+rVV10": {"on_each_member's_sign": {"agree": 2, "disagree": 0}, "on_each_pair's_order": {"agree": 1, "disagree": 0}, "mean_difference": -0.2, "mean_absolute_difference_as_percent_of_the_mean_size": 14.4, "mean_absolute_difference_in_changes_between_members_as_percent_of_their_mean_size": 2.7}, "ωB97M-V against r²SCAN+rVV10": {"on_each_member's_sign": {"agree": 2, "disagree": 0}, "on_each_pair's_order": {"agree": 1, "disagree": 0}, "mean_difference": 0.015, "mean_absolute_difference_as_percent_of_the_mean_size": 1.1, "mean_absolute_difference_in_changes_between_members_as_percent_of_their_mean_size": 1.3}, "RPBE against r²SCAN+rVV10": {"on_each_member's_sign": {"agree": 2, "disagree": 0}, "on_each_pair's_order": {"agree": 1, "disagree": 0}, "mean_difference": -0.385, "mean_absolute_difference_as_percent_of_the_mean_size": 27.8, "mean_absolute_difference_in_changes_between_members_as_percent_of_their_mean_size": 20.0}}}]}